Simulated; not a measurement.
{"series": "Guests making the same hops into vacancies of amorphous Ru₅₀Ta₅₀, in which only the guest changes", "guest": "Li", "host": "amorphous Ru₅₀Ta₅₀", "what": "One Li atom on a site of Ru or Ta, hopping into a vacancy of that site's element beside it. A real glass needn't diffuse by vacancies, which can close up, above all when it's warm.", "method": "Plane-wave PAW DFT in our DFT code, in neutral cells at the host's own lattice, with a Gaussian smearing of 0.1 eV and no vibrational terms. r²SCAN relaxed the atoms to about 0.025 eV/Å, and ran climbing-image elastic bands to 0.06, at the one k-point (¼, ¼, ¼) and without the program's default test that a top has only one unstable direction. Its energies are single points with a search for lower electronic states, on a shifted 2×2×2 mesh, with a smooth cutoff centred on 510 eV, and are extrapolated to no smearing. PBEsol and RPBE have the same structures, scaled to the host's volume in that functional, with no relaxation or search of their own, so a very low barrier can come out negative. They start from r²SCAN's state, or for a foreign guest from V to Ni afresh, with a moment on it.", "search": "The learned potential PET-MAD-S 1.6 tried 24 random vacancies, each with up to three of its nearest like atoms. 15 stayed open at both ends of a hop with a barrier, and each took its easiest such hop. r²SCAN ran 12 of them for the host's own atom, and these are among those that it confirmed. So they aren't a fair sample of all its sites, and probably favour that atom over a guest. A guest starts from that atom's band. The potential also relaxed three bowed paths for it, and r²SCAN ran the lowest that went another way, if that was about as low. Other neighbours' hops, and the vacancy's way back round the guest, weren't tried.", "definitions": "The substitution energy is that of exchanging a host atom for the guest, with both elements as reservoirs. It and the binding count from any lower state to which the host relaxed once its atom was put back (host_settled_by_eV). A vacancy's formation energy is against its own element too. The binding is positive where the guest makes the vacancy cheaper to form. The barrier is the path's top over its start. The activation over the host's own atom is the guest's barrier, less that atom's on the same hop and less the binding. An element's reference is its crystal, relaxed in each functional: body-centred cubic Li; hexagonal close-packed Ru; body-centred cubic Ta. A rate is (kT/h) exp(−barrier/kT), with that prefactor assumed, for a guest that is already at the start. It ignores the hop back, and so is no rate of diffusion. Neighbours lie within 0.45 Å of the sum of the two covalent radii. Charges and volumes are Bader's, and are null where the program warned of unstable basins at or beside the guest, and for Be, whose charges proved erratic. Moments are Hirshfeld's, and in a host that is otherwise no magnet a small one on the cell alone may be an artefact. atoms_near lists those within 3.6 Å of the guest, by their x, y and z from it in Å. band is at the one k-point, and gives each image's distance of the guest from its start in Å, and its energy in eV. Of the other bands, an unfinished one was usually stopped as too high, so its top is no saddle, and one to no well ends under 0.05 eV below its top. band's_warnings are the program's own codes. estimated_change_at_a_relaxed_volume_eV comes from the pressures and the bulk modulus, and isn't included in any value.", "lab_check": "This missed its check. In 14 cases in glasses of metals alone, changes between guests in the main method's mean activation over the host's own atom were set against those in measured activation energies of diffusion (Hahn et al., 1987; Dörner and Mehrer, 1991; Sharma et al., 1994; Faupel et al., 2003). They were off by a mean of 0.28 eV, or 99% of their measured size, and 3 of the 6 over 0.3 eV had the right sign. No barrier, binding, substitution energy or vacancy's energy was checked by itself.", "known_errors": "Sites differ, and one guest's barriers in one host scatter by a median 60% of their mean. A missed path leaves a barrier too high. Twice as many bowed paths from another seed moved 48 barriers by a mean of 0.000 eV (0.0% of their mean size). Going from the one k-point to the mesh moved 1309 barriers of voids and vacancies by a mean of 0.05 eV (5% of their mean size), and a 3×3×3 mesh then moved 16 voids' barriers by a mean of 0.02 eV (1% of their mean size). VASP's r²SCAN, on the same structures, differed from 23 barriers by a mean of 0.005 eV (0.5% of their mean size). The test of a top's order left 13 voids' barriers unchanged, 12 of them in metallic glasses. Three more, in trial cells of nitrides, gave no comparison, as the repeat found a lower start. No larger cell was tried.", "the_host": {"cells": "3 periodic cells with no surface, chosen from four or five for a low energy and no strong Bragg peak, though so small a cell can be partly ordered or demixed. Learned potentials quenched them from the melt (NEP89, under 1 GPa, at about 9 K/ps; PET-MAD-S 1.6 at about 60 and 70 K/ps). The learned PET-MAD-S 1.6 annealed each briefly and kept whichever of 550 or more local disturbances, swaps of unlike atoms among them, lowered it, and r²SCAN relaxed it to about zero stress. Such a glass can still settle further, and a deposited film can be more porous, less pure or crystalline.", "atoms_in_a_cell": {"Ru": 50, "Ta": 50}, "in_r²SCAN_without_spin": {"density_g_cm3": 14.5, "one_cell's_rough_bulk_modulus_GPa": 250, "states_at_the_Fermi_level_per_eV_and_atom": 0.72, "mean_Bader_charges_e": {"Ru": -1.0, "Ta": 1.0}}}, "over_the_hops": {"on_Ru_sites": {"substitution_energy_eV": {"count": 2, "mean": {"r²SCAN": 0.92, "PBEsol": 0.87, "RPBE": 0.85}, "r²SCAN's_range": [0.78, 1.06], "r²SCAN's_standard_error": 0.14, "methods'_agreement_beyond_0.05_eV": {"on_each_member's_sign": {"agree": 2, "disagree": 0}, "on_each_pair's_order": {"agree": 1, "disagree": 0}}}, "binding_to_the_vacancy_eV": {"count": 1, "mean": {"r²SCAN": -0.16, "PBEsol": -0.15, "RPBE": -0.11}, "methods'_agreement_beyond_0.05_eV": {"on_each_member's_sign": {"agree": 1, "disagree": 0}}}, "barrier_eV": {"count": 1, "mean": {"r²SCAN": 0.43, "PBEsol": 0.41, "RPBE": 0.41}, "methods'_agreement_beyond_0.05_eV": {"on_each_member's_sign": {"agree": 1, "disagree": 0}}}, "activation_over_the_host's_own_atom_eV": {"count": 1, "mean": {"r²SCAN": -0.6, "PBEsol": -0.51, "RPBE": -0.52}, "methods'_agreement_beyond_0.05_eV": {"on_each_member's_sign": {"agree": 1, "disagree": 0}}}}, "on_Ta_sites": {"substitution_energy_eV": {"count": 2, "mean": {"r²SCAN": 1.12, "PBEsol": 1.16, "RPBE": 1.02}, "r²SCAN's_range": [0.79, 1.45], "r²SCAN's_standard_error": 0.33, "methods'_agreement_beyond_0.05_eV": {"on_each_member's_sign": {"agree": 2, "disagree": 0}, "on_each_pair's_order": {"agree": 1, "disagree": 0}}}, "binding_to_the_vacancy_eV": {"count": 2, "mean": {"r²SCAN": 0.0, "PBEsol": -0.04, "RPBE": 0.01}, "r²SCAN's_range": [-0.04, 0.03], "r²SCAN's_standard_error": 0.03, "methods'_agreement_beyond_0.05_eV": {"on_each_member's_sign": {"agree": 0, "disagree": 0, "too_close_to_tell": 2}, "on_each_pair's_order": {"agree": 0, "disagree": 0, "too_close_to_tell": 1}}}, "barrier_eV": {"count": 2, "mean": {"r²SCAN": 0.12, "PBEsol": 0.05, "RPBE": 0.14}, "r²SCAN's_range": [0.06, 0.18], "r²SCAN's_standard_error": 0.06, "methods'_agreement_beyond_0.05_eV": {"on_each_member's_sign": {"agree": 1, "disagree": 0, "too_close_to_tell": 1}, "on_each_pair's_order": {"agree": 1, "disagree": 0}}}, "activation_over_the_host's_own_atom_eV": {"count": 2, "mean": {"r²SCAN": -0.71, "PBEsol": -0.65, "RPBE": -0.64}, "r²SCAN's_range": [-1.03, -0.39], "r²SCAN's_standard_error": 0.32, "methods'_agreement_beyond_0.05_eV": {"on_each_member's_sign": {"agree": 2, "disagree": 0}, "on_each_pair's_order": {"agree": 1, "disagree": 0}}}}}, "hops": [{"hop": 1, "cell": 1, "between_sites_of": "Ru", "no_barrier": "The guest hardly rests at its start, as its path rises by under 0.05 eV, on the band or in the single points.", "no_binding": "The pair falls from its start with hardly any barrier, so that is no resting place.", "substitution_energy_eV": {"r²SCAN": 0.78, "PBEsol": 0.72, "RPBE": 0.73}, "barrier_of_the_host's_own_atom_eV": {"r²SCAN": 0.21, "PBEsol": 0.24, "RPBE": 0.19}, "vacancy's_formation_energy_with_no_guest_eV": {"r²SCAN": 2.15, "PBEsol": 2.3, "RPBE": 2.03}, "in_r²SCAN": {"with_no_vacancy": {"distance_from_the_site_Å": 0.2, "neighbours": {"Ru": {"count": 5, "shortest_Å": 2.4, "mean_Å": 2.66}, "Ta": {"count": 6, "shortest_Å": 2.56, "mean_Å": 2.76}}, "charge_e": 0.81, "volume_Å³": 2.7, "moment_μB": 0.0}, "at_the_start": {"neighbours": {"Ru": {"count": 3, "shortest_Å": 2.36, "mean_Å": 2.65}, "Ta": {"count": 6, "shortest_Å": 2.58, "mean_Å": 2.81}}, "charge_e": 0.82, "volume_Å³": 3.0, "moment_μB": 0.0, "atoms_near": "Ru -1.71 -1.44 -0.76; Ta 0.45 2.21 1.26; Ta 0.27 -1.04 -2.51; Ru 2.38 -1.21 -0.61; Ta 1.98 1.44 -1.40; Ta 1.76 -0.71 2.13; Ru -0.96 -1.98 1.83; Ta -2.48 0.52 1.38; Ta 0.37 -2.99 -0.05; Ru -0.35 0.36 3.22; Ru 2.97 1.27 0.92; Ta -0.45 1.88 -3.03"}}}, {"hop": 2, "cell": 1, "between_sites_of": "Ta", "barrier_eV": {"r²SCAN": 0.06, "PBEsol": 0.01, "RPBE": 0.09}, "end_over_start_eV": {"r²SCAN": -0.4, "PBEsol": -0.38, "RPBE": -0.36}, "substitution_energy_eV": {"r²SCAN": 0.79, "PBEsol": 0.86, "RPBE": 0.72}, "binding_to_the_vacancy_eV": {"r²SCAN": -0.04, "PBEsol": -0.06, "RPBE": -0.02}, "activation_over_the_host's_own_atom_eV": {"r²SCAN": -0.39, "PBEsol": -0.4, "RPBE": -0.38}, "barrier_of_the_host's_own_atom_eV": {"r²SCAN": 0.49, "PBEsol": 0.47, "RPBE": 0.48}, "vacancy's_formation_energy_with_no_guest_eV": {"r²SCAN": 2.5, "PBEsol": 2.61, "RPBE": 2.3}, "log10_of_the_hop's_rate_per_s": {"100 °C": {"r²SCAN": 12.0, "PBEsol": 12.8, "RPBE": 11.7, "spread": 1.1}, "400 °C": {"r²SCAN": 12.7, "PBEsol": 13.1, "RPBE": 12.5, "spread": 0.6}}, "in_r²SCAN": {"with_no_vacancy": {"distance_from_the_site_Å": 0.1, "neighbours": {"Ru": {"count": 6, "shortest_Å": 2.7, "mean_Å": 2.86}, "Ta": {"count": 6, "shortest_Å": 2.57, "mean_Å": 2.9}}, "charge_e": 0.83, "volume_Å³": 3.1, "moment_μB": 0.0}, "at_the_start": {"neighbours": {"Ru": {"count": 6, "shortest_Å": 2.75, "mean_Å": 2.86}, "Ta": {"count": 6, "shortest_Å": 2.58, "mean_Å": 2.95}}, "charge_e": 0.83, "volume_Å³": 3.1, "moment_μB": 0.0, "atoms_near": "Ta 1.49 -0.51 -2.04; Ta -1.36 0.79 2.06; Ru 1.29 -2.42 -0.16; Ru -1.88 2.00 -0.38; Ru -2.76 -0.54 0.09; Ru 2.20 1.89 0.16; Ru 0.24 -1.28 2.62; Ta -1.17 -2.56 0.88; Ru -1.09 -2.09 -1.85; Ta 0.21 2.29 -2.07; Ta -1.76 0.18 -2.64; Ru 3.27 -0.34 -0.17; Ta 0.18 3.26 0.56"}, "at_the_top": {"neighbours": {"Ru": {"count": 5, "shortest_Å": 2.54, "mean_Å": 2.65}, "Ta": {"count": 4, "shortest_Å": 2.74, "mean_Å": 3.06}}, "charge_e": 0.84, "volume_Å³": 3.3, "moment_μB": 0.0, "atoms_near": "Ru -0.74 -1.54 1.88; Ru 1.28 2.09 -0.79; Ru 2.31 -0.31 -1.13; Ta -2.39 0.69 1.15; Ru 0.31 -2.54 -1.03; Ru 0.00 1.95 1.97; Ta 0.30 -0.56 -2.80; Ta -0.89 3.13 -0.17; Ta -2.11 -2.62 0.01; Ta 2.46 -2.43 0.52"}, "moving_most_across_the_top": "the guest", "at_the_end": {"neighbours": {"Ru": {"count": 6, "shortest_Å": 2.52, "mean_Å": 2.77}, "Ta": {"count": 4, "shortest_Å": 2.89, "mean_Å": 3.06}}, "charge_e": 0.84, "volume_Å³": 3.3, "moment_μB": 0.0}, "jump_Å": 2.88, "neighbours_left_behind": 9, "other_atoms_that_moved_over_1_Å": [], "band": [[0.0, 0.0], [0.2, 0.02], [0.5, 0.02], [0.9, 0.03], [1.3, 0.05], [1.8, 0.0], [2.2, -0.14], [2.6, -0.32], [2.9, -0.41]], "moved_with_spin": false, "rise_in_the_cell's_pressure_from_start_to_top_GPa": -0.21, "estimated_change_at_a_relaxed_volume_eV": {"barrier": -0.02}}}, {"hop": 3, "cell": 2, "between_sites_of": "Ru", "barrier_eV": {"r²SCAN": 0.43, "PBEsol": 0.41, "RPBE": 0.41}, "end_over_start_eV": {"r²SCAN": 0.25, "PBEsol": 0.26, "RPBE": 0.28}, "substitution_energy_eV": {"r²SCAN": 1.06, "PBEsol": 1.01, "RPBE": 0.97}, "binding_to_the_vacancy_eV": {"r²SCAN": -0.16, "PBEsol": -0.15, "RPBE": -0.11}, "activation_over_the_host's_own_atom_eV": {"r²SCAN": -0.6, "PBEsol": -0.51, "RPBE": -0.52}, "barrier_of_the_host's_own_atom_eV": {"r²SCAN": 1.19, "PBEsol": 1.08, "RPBE": 1.04}, "vacancy's_formation_energy_with_no_guest_eV": {"r²SCAN": 2.29, "PBEsol": 2.21, "RPBE": 2.06}, "log10_of_the_hop's_rate_per_s": {"100 °C": {"r²SCAN": 7.1, "PBEsol": 7.3, "RPBE": 7.3, "spread": 0.2}, "400 °C": {"r²SCAN": 9.9, "PBEsol": 10.0, "RPBE": 10.1, "spread": 0.2}}, "in_r²SCAN": {"with_no_vacancy": {"distance_from_the_site_Å": 0.1, "neighbours": {"Ru": {"count": 5, "shortest_Å": 2.46, "mean_Å": 2.64}, "Ta": {"count": 7, "shortest_Å": 2.75, "mean_Å": 2.9}}, "charge_e": 0.82, "volume_Å³": 2.8, "moment_μB": 0.0}, "at_the_start": {"neighbours": {"Ru": {"count": 4, "shortest_Å": 2.64, "mean_Å": 2.71}, "Ta": {"count": 7, "shortest_Å": 2.78, "mean_Å": 2.92}}, "charge_e": 0.82, "volume_Å³": 3.1, "moment_μB": 0.0, "atoms_near": "Ru -0.14 0.17 2.63; Ru -0.93 -0.92 -2.33; Ru 1.68 -1.63 1.43; Ru -1.94 1.48 -1.33; Ta 0.47 -2.61 -0.82; Ta 2.37 1.16 0.90; Ta -2.67 -0.90 -0.36; Ta 0.08 2.86 -0.26; Ta 0.77 1.18 -2.66; Ta -2.16 1.69 1.24; Ta -0.98 -2.41 1.75"}, "at_the_top": {"neighbours": {"Ru": {"count": 4, "shortest_Å": 2.54, "mean_Å": 2.83}, "Ta": {"count": 5, "shortest_Å": 2.62, "mean_Å": 2.9}}, "charge_e": 0.83, "volume_Å³": 3.3, "moment_μB": 0.0, "atoms_near": "Ru 0.70 -1.55 1.89; Ta -0.47 1.52 -2.09; Ta 1.33 1.32 1.86; Ru -2.03 -0.63 -1.56; Ta -0.64 -2.62 -0.19; Ru 1.48 2.52 -0.55; Ta -0.99 2.91 0.56; Ru -1.11 0.36 2.96; Ta 2.25 -2.51 -0.33; Ru 0.02 -2.19 -2.64; Ru -3.06 1.71 -0.54"}, "moving_most_across_the_top": "the guest", "at_the_end": {"neighbours": {"Ru": {"count": 4, "shortest_Å": 2.72, "mean_Å": 2.87}, "Ta": {"count": 7, "shortest_Å": 2.7, "mean_Å": 2.88}}, "charge_e": 0.82, "volume_Å³": 3.1, "moment_μB": 0.0}, "jump_Å": 2.81, "neighbours_left_behind": 7, "other_atoms_that_moved_over_1_Å": [], "band": [[0.0, 0.0], [0.1, 0.06], [0.6, 0.16], [1.4, 0.4], [1.9, 0.28], [2.5, 0.08], [2.6, 0.13], [2.7, 0.25], [2.7, 0.31], [2.8, 0.2], [2.8, 0.1]], "band's_warnings": ["neb_end_point"], "moved_with_spin": false, "rise_in_the_cell's_pressure_from_start_to_top_GPa": 0.11, "estimated_change_at_a_relaxed_volume_eV": {"barrier": 0.0}}}, {"hop": 4, "cell": 3, "between_sites_of": "Ta", "barrier_eV": {"r²SCAN": 0.18, "PBEsol": 0.08, "RPBE": 0.19}, "end_over_start_eV": {"r²SCAN": -0.48, "PBEsol": -0.63, "RPBE": -0.44}, "substitution_energy_eV": {"r²SCAN": 1.45, "PBEsol": 1.45, "RPBE": 1.31}, "binding_to_the_vacancy_eV": {"r²SCAN": 0.03, "PBEsol": -0.02, "RPBE": 0.03}, "activation_over_the_host's_own_atom_eV": {"r²SCAN": -1.03, "PBEsol": -0.91, "RPBE": -0.91}, "barrier_of_the_host's_own_atom_eV": {"r²SCAN": 1.18, "PBEsol": 1.02, "RPBE": 1.07}, "vacancy's_formation_energy_with_no_guest_eV": {"r²SCAN": 3.33, "PBEsol": 3.53, "RPBE": 3.11}, "log10_of_the_hop's_rate_per_s": {"100 °C": {"r²SCAN": 10.5, "PBEsol": 11.8, "RPBE": 10.3, "spread": 1.5}, "400 °C": {"r²SCAN": 11.8, "PBEsol": 12.5, "RPBE": 11.7, "spread": 0.8}}, "in_r²SCAN": {"with_no_vacancy": {"distance_from_the_site_Å": 0.2, "neighbours": {"Ru": {"count": 8, "shortest_Å": 2.61, "mean_Å": 2.82}, "Ta": {"count": 4, "shortest_Å": 2.74, "mean_Å": 3.07}}, "charge_e": 0.84, "volume_Å³": 3.1, "moment_μB": 0.0}, "at_the_start": {"neighbours": {"Ru": {"count": 8, "shortest_Å": 2.64, "mean_Å": 2.83}, "Ta": {"count": 4, "shortest_Å": 2.72, "mean_Å": 3.12}}, "charge_e": 0.84, "volume_Å³": 3.2, "moment_μB": 0.0, "atoms_near": "Ru 1.10 0.54 -2.34; Ru -1.18 2.39 -0.03; Ru -2.51 0.11 0.88; Ru -2.04 -0.64 -1.65; Ta 1.55 -0.10 2.23; Ru 1.02 -2.38 1.01; Ru 0.91 -2.09 -1.83; Ta 2.83 -1.01 -0.48; Ru -0.87 1.40 2.59; Ru 2.81 1.46 -0.01; Ru -1.38 -1.48 2.64; Ta 1.00 2.73 1.69; Ta -1.35 1.72 -2.56; Ta 1.19 2.99 -1.40"}, "at_the_top": {"neighbours": {"Ru": {"count": 6, "shortest_Å": 2.42, "mean_Å": 2.62}, "Ta": {"count": 3, "shortest_Å": 3.09, "mean_Å": 3.29}}, "charge_e": 0.84, "volume_Å³": 3.2, "moment_μB": 0.0, "atoms_near": "Ru 1.85 -1.27 0.91; Ru -1.42 0.76 -1.88; Ru -1.92 1.36 0.83; Ru 1.56 -0.86 -1.94; Ru -0.74 -0.33 2.58; Ru 1.45 1.79 -1.91; Ta 2.06 1.12 2.00; Ru -0.39 3.33 -0.20; Ta -0.46 -1.92 -2.75; Ta 1.09 -3.14 -0.71; Ta 3.51 0.26 -0.63"}, "moving_most_across_the_top": "the guest", "at_the_end": {"neighbours": {"Ru": {"count": 7, "shortest_Å": 2.62, "mean_Å": 2.79}, "Ta": {"count": 5, "shortest_Å": 2.96, "mean_Å": 3.13}}, "charge_e": 0.85, "volume_Å³": 3.3, "moment_μB": 0.0}, "jump_Å": 3.12, "neighbours_left_behind": 9, "other_atoms_that_moved_over_1_Å": [], "band": [[0.0, 0.0], [0.3, 0.04], [0.8, 0.14], [1.4, 0.22], [1.9, 0.15], [2.4, -0.11], [2.8, -0.31], [3.1, -0.41]], "moved_with_spin": false, "rise_in_the_cell's_pressure_from_start_to_top_GPa": -0.51, "estimated_change_at_a_relaxed_volume_eV": {"barrier": -0.03}}}], "run_times": ["r²SCAN relaxations and elastic bands in our DFT code, for a hop into a vacancy, 4 runs (99 atoms): 35 to 49 s each on one H200.", "searches for lower electronic states, and single points in r²SCAN, PBEsol and RPBE, in our DFT code, 7 runs (99 to 100 atoms): 46 to 170 s each on one H200.", "a search for paths on the learned potential PET-MAD-S 1.6, 4 runs (99 atoms): 480 to 627 s each on 4 vCPUs (AMD EPYC).", "r²SCAN relaxations and elastic bands in our DFT code, for a hop into a vacancy, 4 runs (99 atoms): 867 to 3,541 s each on 16 vCPUs (Intel Xeon 6975P-C, Intel Xeon Platinum 8259CL, Intel Xeon Platinum 8488C).", "searches for lower electronic states, and single points in r²SCAN, PBEsol and RPBE, in our DFT code, 6 runs (99 to 100 atoms): 61 to 188 s each on one H100.", "r²SCAN relaxations in our DFT code, of a guest on the host's site, 4 runs (100 atoms): 236 to 777 s each on 8 vCPUs (AMD EPYC, Intel Xeon).", "searches for lower electronic states, and single points in r²SCAN, PBEsol and RPBE, in our DFT code, 2 runs (100 atoms): 2,810 to 3,726 s each on 16 vCPUs (AMD EPYC 9755).", "r²SCAN relaxation of an element's crystal in our DFT code, 3 runs (1 to 2 atoms): 8 to 12 s each on 8 vCPUs (AMD EPYC).", "PBEsol relaxation of an element's crystal in our DFT code, 3 runs (1 to 2 atoms): 7 to 9 s each on 8 vCPUs (AMD EPYC).", "RPBE relaxation of an element's crystal in our DFT code, 3 runs (1 to 2 atoms): 6 to 9 s each on 8 vCPUs (AMD EPYC)."]}